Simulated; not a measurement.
{"formula": "Ru2ZnSn", "space_group": "Fm-3m", "property": "magnetic moments under pressure", "method": {"name": "r²SCAN, from cells of slightly less and more volume with the shape and atoms relaxed, at 0 K", "program": "dft", "known_error": "In our tests of r²SCAN on three strongly magnetic metals, the net moment's fall with pressure was within 12% of the measured one in two of them, but three times too small in YFe₂, and in 29 crystals whose d ln m/d ln V was 1 or more, another meta-GGA found no magnetic order in half, and typically differed by a factor of two in the rest."}, "notes": ["The values leave out spin–orbit coupling."], "caution": "The crystal's structure or ground state is in some doubt; see the notes after the results.", "values": {"log_moment_slope_with_log_volume": 3.25, "hydrostatic_bulk_modulus_GPa": 202}, "structure": {"cell": {"a": 6.202}, "sites": [["Ru", "8c", 0.25, 0.25, 0.25], ["Zn", "4a", 0, 0, 0], ["Sn", "4b", 0.5, 0.5, 0.5]], "relaxed_in": "r²SCAN", "starting_structure": "a calculated one from the Alexandria database"}, "ground_state": {"method": "r²SCAN", "program": "dft", "energy_above_hull_meV_per_atom": 74, "magnetic_order": "ferromagnetic", "kind_of_order_is_decided_in_this_method": false}, "notes_on_the_results": {"notes": ["With 2% less and more volume (steps of 0.02 in ln V), and the shape and atoms relaxed, in the same magnetic order, the pressure changes by +4.23 and −3.84 GPa, which is a bulk modulus of 202 GPa.", "The integral of the spin density's size, which is 0.12 μB per atom, changes by −6.76% when squeezed and by +6.24% when stretched, so d ln m/d ln V is 3.25. The net moment changes by −0.028 and +0.025 μB per formula unit.", "The remaining notes are on the crystal's structure and ground state.", "The magnetic order is undecided, since the lowest states are too close to rank with confidence. DFT often gives a metal weak moments that the real one lacks, so this one's may not be real."]}, "run_times": {"this_property": ["r²SCAN relaxation in a fixed cell, 3 runs (4 atoms, 15×15×15 k-mesh, spin-polarised, 1 step): 7 to 13 s each on 16 vCPUs (Intel Xeon), summing to 28 s."]}}